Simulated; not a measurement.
{"formula": "Ga3AlP4", "space_group": "I-42m", "property": "core-level binding energy in X-ray photoemission", "of": {"line": "Ga 2p3/2"}, "method": {"name": "HSE06 without the valence electrons' spin–orbit coupling, with a core electron taken out of one atom in a supercell of 64 atoms, and the valence electrons relaxed (ΔSCF)", "program": "dft", "known_error": "In our tests without moments, this calculation in HSE06 put 15 measured lines of elements past Ti too low by 0.4 to 2.8 eV, so only differences between one element's crystals should be set against measurements."}, "notes": ["The hole leaves the supercell charged. The DFT code adds 0.21 eV for its periodic images, with the electrons' permittivity of 8.8 that it gives in r²SCAN.", "Counted from the valence band's top, an energy tells as much of that top as of the atom's charge, and a spectrum that is counted from the Fermi level would lie higher.", "The sites of Ga are numbered as the structure lists them, and a value without a site is the mean over its atoms.", "The energies are the calculation's own, with no measured line to set their scale. In the supercell, the DFT code's search for a lower state of the electrons was off. Satellites, vibrations and surfaces are left out.", "The remaining notes are on the crystal's structure and ground state.", "The gap in r²SCAN is typically 20 to 30% too narrow, by our tests."], "values": {"binding_energy_from_the_valence_band_top_eV": 1113.35, "binding_energy_from_the_valence_band_top_by_site_eV": {"Ga1": 1113.35, "Ga2": 1113.36}, "counted_from": "the valence band's top"}, "structure": {"cell": {"a": 5.459, "c": 10.918}, "sites": [["Ga", "2a", 0, 0, 0], ["Ga", "4d", 0, 0.5, 0.25], ["Al", "2b", 0, 0, 0.5], ["P", "8i", 0.2503, 0.2503, 0.375]], "relaxed_in": "r²SCAN", "starting_structure": "a calculated one from the Alexandria database"}, "ground_state": {"method": "r²SCAN", "program": "dft", "energy_above_hull_meV_per_atom": 3, "magnetic_order": "none"}, "notes_on_the_results": {"notes": ["The same calculation in plain r²SCAN gives a mean of 1119.03 eV. Part of that difference is the core's own, and alike in all of the element's crystals."]}, "run_times": {"this_property": ["HSE06 single point (8 atoms, 72 k-points): 9 s on 16 vCPUs (AMD EPYC).", "r²SCAN DFPT permittivity and Born charges with their ground state (8 atoms, 147 k-points, 147-point k-mesh for the density and further k-points of its own for the field's response): 8 s on 16 vCPUs (AMD EPYC).", "pydefect, image-charge correction: 1 s on 4 vCPUs (Intel Xeon).", "HSE06 ΔSCF core-level binding energy from a ground state and a spin-polarised core-hole run, 2 runs (64 atoms, 9 k-points): 16 to 22 min each on 32 vCPUs (AMD EPYC).", "r²SCAN single point (8 atoms, 72 k-points): 7 s on 4 vCPUs (AMD EPYC).", "r²SCAN ΔSCF core-level binding energy from a ground state and a spin-polarised core-hole run, 2 runs (64 atoms, 9 k-points): 39 to 44 s each on 16 vCPUs (AMD EPYC).", "Together these used 20 vCPU-hours."]}}